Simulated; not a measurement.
{"formula": "Bi4V2O11", "space_group": "P-1", "property": "Seebeck coefficient against doping and temperature", "of": {"carriers": "electrons"}, "method": {"name": "Boltzmann equation at a constant relaxation time, on HSE06's bands with spin–orbit coupling, as our own script fitted them to its levels and r²SCAN's", "program": "The DFT code and BoltzTraP2 26.3.1", "known_error": "In our only tests with gaps over 1 eV in r²SCAN, on three oxides and TiCoSb, whose gaps reach 2.2 eV, it fell short of all 14 measured coefficients, typically by a third."}, "notes": ["BoltzTraP2 interpolated the bands from 287 k-points that symmetry leaves distinct, and misses further points near the edges by about 1 meV.", "Each mass is that of one parabolic band with as many electrons and the same conductivity or Seebeck coefficient.", "The values without an axis are for grains of all orientations side by side. In so low a symmetry the axes are the conductivity's principal ones, which are found anew at each doping and temperature.", "While one sign of carrier conducts, the coefficient depends on how the relaxation time changes with energy, and not on its length. The second set of values has scattering in proportion to the density of states, which in doped crystals missed measurements by more, nearly always falling short, and sometimes had the wrong sign.", "The highest power factor is sought among the dopings of 10¹⁷ to 10²¹ per cm³ that give the coefficient the carriers' own sign, and leave the Fermi level within 0.5 eV of the gap.", "Doping only moves the Fermi level in the static crystal's bands, which is crude at 10²¹ per cm³. Phonon drag and polarons are left out, and whether the crystal can be so doped or so heated isn't calculated."], "caution": "The crystal's structure or ground state is in some doubt; see the notes after the results.", "structure": {"cell": {"a": 5.675, "b": 5.665, "c": 8.167, "alpha": 72.41, "beta": 86.84, "gamma": 85.68}, "sites": [["Bi", "2i", 0.2508, 0.4685, 0.6642], ["Bi", "2i", 0.2617, 0.085, 0.346], ["V", "2i", 0.2283, 0.7528, 0.0264], ["O", "1a", 0, 0, 0], ["O", "2i", 0.0168, 0.7629, 0.4939], ["O", "2i", 0.1142, 0.4876, 0.1516], ["O", "2i", 0.3386, 0.7291, 0.8324], ["O", "2i", 0.4376, 0.8053, 0.1438], ["O", "2i", 0.4877, 0.2574, 0.4879]], "relaxed_in": "r²SCAN", "starting_structure": "a calculated one from the Alexandria database"}, "values": {"net_doping_per_cm3": [1e+18, 1e+19, 1e+20, 1e+21], "seebeck_coefficient_microvolt_per_K": {"300 K": [-541, -347, -186, -71], "600 K": [-671, -474, -282, -111], "900 K": [-720, -522, -325, -134]}, "seebeck_coefficient_with_scattering_by_density_of_states_microvolt_per_K": {"300 K": [-439, -244, -76, -24], "600 K": [-561, -364, -178, -47], "900 K": [-633, -435, -242, -75]}, "seebeck_coefficient_by_axis_microvolt_per_K": {"best conducting": {"300 K": [-538, -346, -192, -72], "600 K": [-677, -480, -288, -117], "900 K": [-726, -528, -331, -140]}, "second": {"300 K": [-534, -344, -200, -74], "600 K": [-683, -485, -292, -111], "900 K": [-724, -526, -328, -133]}, "third": {"300 K": [-551, -351, -161, -62], "600 K": [-647, -450, -260, -100], "900 K": [-704, -506, -310, -126]}}, "conductivity_over_relaxation_time_1e18_per_ohm_m_s": {"300 K": [0.025, 0.25, 2.3, 18], "600 K": [0.019, 0.19, 1.8, 15], "900 K": [0.015, 0.15, 1.4, 12]}, "conductivity_over_relaxation_time_by_axis_1e18_per_ohm_m_s": {"best conducting": {"300 K": [0.028, 0.27, 2.6, 21], "600 K": [0.022, 0.22, 2.1, 18], "900 K": [0.017, 0.17, 1.7, 14]}, "second": {"300 K": [0.024, 0.24, 2.3, 20], "600 K": [0.02, 0.2, 2.0, 17], "900 K": [0.016, 0.16, 1.6, 13]}, "third": {"300 K": [0.024, 0.24, 2.1, 12], "600 K": [0.015, 0.15, 1.4, 9.7], "900 K": [0.011, 0.11, 1.0, 7.7]}}, "fermi_level_above_the_conduction_band_bottom_eV": {"300 K": [-0.09, -0.03, 0.05, 0.17], "600 K": [-0.26, -0.14, -0.02, 0.15], "900 K": [-0.46, -0.28, -0.1, 0.11]}, "conductivity_mass_in_electron_masses": {"300 K": [1.1, 1.1, 1.2, 1.6], "600 K": [1.5, 1.5, 1.5, 1.9], "900 K": [1.9, 1.9, 2.0, 2.4]}, "seebeck_mass_in_electron_masses": {"300 K": [1.4, 1.5, 1.8, 2.4], "600 K": [2.0, 2.0, 2.1, 2.0], "900 K": [1.9, 1.9, 1.9, 1.7]}, "highest_power_factor_over_relaxation_time_1e10_W_per_m_K2_s": {"300 K": 11, "600 K": 21, "900 K": 24}, "doping_at_that_power_factor_per_cm3": {"300 K": 4e+20, "600 K": 5e+20, "900 K": 5e+20}, "seebeck_coefficient_at_that_power_factor_microvolt_per_K": {"300 K": -114, "600 K": -164, "900 K": -185}, "gap_of_these_bands_eV": 3.17}, "ground_state": {"method": "r²SCAN", "program": "dft", "energy_above_hull_meV_per_atom": 11, "magnetic_order": "none"}, "notes_on_the_results": {"notes": ["The bands are r²SCAN's, corrected by a fit to HSE06's own levels at 40 k-points. Near the edges the fit misses a point that is left out of it by about 8 meV, on average.", "The bands have a gap of 3.17 eV, against a gap of 2.39 eV in r²SCAN with spin–orbit coupling.", "Within 0.3 eV of their bottom, the conduction bands have minima at the zone-boundary point k = (0.5, 0, 0) (one valley), at the zone-boundary point k = (0, 0.5, 0.5) (one valley, 0.07 eV higher) and at the zone-boundary point k = (0, 0, 0.5) (one valley, 0.15 eV higher). Here k is in the reciprocal axes of the conventional cell. Valleys with a barrier of under 15 meV between them count as one.", "The remaining notes are on the crystal's structure and ground state.", "Such an estimate is often off by about 10 meV per atom. The estimate rests on a structure that a learned potential relaxed, and DFT didn't.", "Another structure of this formula, one from the Materials Project in space group P2_1/c, lies 5 meV per atom below the crystal.", "Without spin–orbit coupling, a wide gap in r²SCAN of an oxide of Bi is typically within about 10% of the measured edge of absorption."]}, "run_times": {"this_property": ["r²SCAN+SOC single point with band energies, 6 runs (17 atoms, 48 k-points): from 21 s (bands at 10 k-points) to 58 s (bands at 95 k-points) on 16 vCPUs (AMD EPYC), summing to 3.8 min.", "Gaussian-process model of a hybrid's correction to the bands, 3 runs: 1 to 2 s each on 4 vCPUs (AMD EPYC), summing to 5 s.", "HSE06+SOC single point with band energies, 3 runs (17 atoms, 18 k-points, light settings): from 1.8 min (bands at 9 k-points) to 2.0 min (bands at 12 k-points) on 16 vCPUs (AMD EPYC), summing to 5.6 min.", "BoltzTraP2, band interpolation and Boltzmann transport (17 atoms, 11 bands, 287 irreducible k-points): 4 s on 4 vCPUs (AMD EPYC).", "BoltzTraP2, band interpolation and search for valleys (17 atoms, 11 bands, 287 irreducible k-points): 2 s on 4 vCPUs (AMD EPYC).", "Together these used 2.5 vCPU-hours."]}}